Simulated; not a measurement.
{"formula": "TiV2Mn3", "space_group": "P4/mmm", "property": "optical response and colour of a metal", "method": {"name": "r²SCAN", "program": "dft", "known_error": "In our tests on 21 metals, its reflectance near 633 nm missed the measured one by 4 percentage points in the median, but by 19 to 28 in copper, TiN and AuAl₂, and in an earlier test by 38 in VN."}, "notes": ["The spectrum is that of independent particles, without local fields or spin–orbit coupling. The free electrons' damping isn't calculated, but taken as 0.1 eV. The transitions between bands are smeared by 0.1 eV, and their lifetimes, which would smooth peaks and dips, are left out.", "A reflectance is a flat surface's at normal incidence, and the colour is that of its mirror reflection in daylight. They and ε are means over polarisations. The film is free-standing and has that mean ε, and the sunlight is AM1.5G. The sphere is far smaller than the wavelength, and a value for a range is a mean over photon energy. The dip is the lowest clear local minimum from 390 to 750 nm, and its place is only rough.", "These are the figures of the magnetic order that is given, and can change much with that order. The plasma energy and colour can be far off if the moments are false.", "The lowest plasmon is taken as the first energy at which ε₁ rises through zero with an ε₂ under 2, or under 5 if that zero is sharp. The strongest peak of energy loss can lie far higher. Over 8 eV ε₁ often grazes zero, so the plasmon can be many eV wide, and another zero could have counted. Its energy hasn't been tested against measurement.", "The remaining notes are on the crystal's structure and ground state.", "r²SCAN can give a metal moments that are too large, or that the real one lacks, and can choose the wrong order.", "r²SCAN's large moments on V made several metals' volumes over 5% too large in our tests."], "values": {"unscreened_plasma_energy_of_free_electrons_eV": 4.2, "least_unscreened_plasma_energy_over_polarisations_eV": 3.97, "polarisation_of_plasmon_and_onset": "none, as they are those of the mean ε", "lowest_plasmon_eV": 9.93, "interband_onset_eV": null, "reflectance_percent": {"450 nm": 48, "550 nm": 47, "633 nm": 49, "650 nm": 49}, "permittivity_at_633_nm": {"ε1": 4.7, "ε2": 18}, "dip_in_reflectance": {"wavelength_nm": 540, "reflectance_percent": 47}, "interband_ε2": {"0.5 eV": 43, "0.75 eV": 43, "1 eV": 43, "1.25 eV": 26, "1.5 eV": 22, "2 eV": 18, "3 eV": 21, "5 eV": 9.9}, "colour_CIELAB": {"L*": 74, "a*": 2, "b*": -1, "C*": 2}, "sunlight_absorbed_by_an_opaque_piece_percent": 44, "daylight_through_a_10_nm_film_percent": 25, "width_of_hyperbolic_range_eV": 0.0, "absorption_of_a_small_sphere_in_water_um2_per_um3": {"400 to 700 nm": 11, "700 to 1350 nm": 5.6}, "mean_interband_ε2_from_800_to_2500_nm": 35}, "structure": {"cell": {"a": 2.971, "c": 9.04}, "sites": [["Ti", "1a", 0, 0, 0], ["V", "2g", 0, 0, 0.3336], ["Mn", "1d", 0.5, 0.5, 0.5], ["Mn", "2h", 0.5, 0.5, 0.1772]], "relaxed_in": "r²SCAN", "starting_structure": "a calculated one from the Open Quantum Materials Database"}, "ground_state": {"method": "r²SCAN", "program": "dft", "energy_above_hull_meV_per_atom": 0, "magnetic_order": "ferrimagnetic"}, "notes_on_the_results": {"notes": ["The free electrons' plasma energy is 4.20 eV (4.3 across c and 4.0 along c). The mean ε₁ first rises through zero at 1.50 eV, but with an ε₂ of 22 that is too damped to count as a plasmon. The lowest zero that is sharp, or has little loss, is the plasmon at 9.93 eV.", "Up to 8 eV, the mean ε₂ of the transitions between bands has local peaks of 25 at 3.8 eV and 4.5 at 7.4 eV. It is already over 1 at 0.3 eV, the lowest energy that is looked at, so no onset is given. A clear window, in which it stays under 1 just above the plasmon, is looked for only where the plasmon lies under 5 eV.", "The absorption of a small sphere of it in water has no strong, clear peak between 0.5 and 5 eV, but rises to 43 μm² per μm³ by 5 eV. The sphere's plasmon needs ε₁ near −3.5 and a small ε₂.", "From 0.69 eV to 0.92 eV, ε₁ is negative for one polarisation and positive for another, and that is the widest of several such stretches. But to count as hyperbolic it has to be larger in size than ε₂ in both, and no such range is 0.05 eV wide. Within that stretch it comes nearest at 0.73 eV, where ε is −8.1 + 50i across c and 6.4 + 40i along c."]}, "run_times": {"this_property": ["r²SCAN single point with independent-particle optics (6 atoms, 1,152 k-points, 56 empty bands, spin-polarised): 25 min on 4 vCPUs (AMD EPYC)."]}}